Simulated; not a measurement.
{"step": "Ti(CH3)2Cp2* + H* → Ti(CH3)2(Cp)* + CpH*", "abbreviations": {"CpH": "cyclopentadiene, C5H6", "Cp": "cyclopentadienyl, C5H5"}, "face": "Al₃Ti(110)", "about": "Part of a network of reactions for the thermal atomic layer deposition of Al3Ti on itself. The slab was cut from the crystal at rev-vdW-DF2's lattice (a = 3.833, c = 8.610 Å), and is 8.1 Å thick, with its lowest 57% of atoms held and Al outermost. In rev-vdW-DF2 it had the lowest surface energy of 23 endings of 9 low-index faces that aren't polar, each in its smallest cell, at chemical potentials midway between those of the film's equilibria with its two neighbouring solids. In rev-vdW-DF2's tests of this slab with Cl, CO and an adatom, a finer k-mesh than the energies' moved an energy of adsorption by up to 0.03 eV (1.9%), a wider cell (where the site was the same) by 0.007 eV (0.5%), and more held layers by 0.07 eV (4.5%), where the percentages are of those energies' mean size.", "method": "Plane-wave PAW DFT in our DFT code. rev-vdW-DF2 made the structures and vibrations, from starts that learned potentials proposed, and r²SCAN+rVV10, optB88-vdW and RPBE are single points on those structures. optB88-vdW is close kin to rev-vdW-DF2, so their agreement shows little, and RPBE has no dispersion, so it binds large fragments too weakly. A star marks what is adsorbed. Each fragment is alone in its cell on a clean face, where a film that grows is crowded and rough. Energies are electronic, with no zero-point energy unless they say so. The slab is Al88Ti24, with its lowest 64 atoms held, in a cell of 1.87 nm² by 27.5 Å, with a dipole correction. Its k-mesh is 2×2 shifted for structures and 2×2 shifted for energies, which are extrapolated from a Gaussian smearing of 0.2 eV. Each energy had a search for lower electronic states. rev-vdW-DF2's also tested for a magnet, and the other methods have spin only where it found one. Wavenumbers are with the slab held still, so by the reduced mass the stretch of a bond to one of its atoms is too low, by up to about half where that atom is much the lighter. Reactants and products are each at their lowest found, and apart, from runs that aren't among those timed here. For a metal complex that any cycle doses, a whole silane, H2, O2, O3 and N2O, that is only among the forms in which it lands from the gas. Atoms count as bonded within 1.22 times the sum of their covalent radii plus 0.1 Å, and hollows of different stacking aren't told apart.", "search": "The learned potential PET-MAD began 64 scans, and refined the lowest. Another learned potential climbed from 32 copies of the lowest tops. DFT tried 4 of the lowest paths, and a lower one may exist. Moves between sites and conformers are taken to be faster than the step. One calculator jumped between all these structures, which is the likely cause of any warning on its trajectory's energy.", "known_errors": ["Against 15 barriers of small molecules on Ru, Rh, Ir and NiAl, derived from measurements (three are those of functionals that match molecular beams, one of them RPBE), the mean absolute error was 0.41 eV (46% of the mean size) in rev-vdW-DF2, 0.50 (55%) in r²SCAN+rVV10, 0.35 (39%) in optB88-vdW and 0.16 (18%) in RPBE. On average rev-vdW-DF2 put the 7 from the gas 0.56 eV (77%) too low, the 5 splittings on the surface 0.29 eV (31%) too low and the 3 recombinations 0.28 eV (22%) too high. In rev-vdW-DF2, 29 differences between them of over 0.2 eV (0.87 on average) were 58% off, and 86% had the right sign. So rev-vdW-DF2 missed our pass mark (0.2 eV and 25%, with differences under 50% off and 85% right in sign). RPBE met it. Trends between faces are barely tested. No measured case had a halogen, a precursor or a large ligand, or was on Mo or a silicide.", "In all 26 whole reactions that were checked against tabulated enthalpies (of metal halides, carbonyls and RuO₄), all four methods put the way from the gaseous precursor to the film too far uphill, by a mean 1.6 to 1.9 eV a molecule (47% to 57% of the mean size). Their spread doesn't show this error, and how it's shared among the steps is unknown.", "A random 162 steps were searched again on PET-MAD alone, about three times as hard and from another seed. In rev-vdW-DF2 its top was over 0.1 eV lower (about 14% of a typical barrier) in 24, and that much higher in 11. Only 10 of the lower ones were converged saddles that lead to the products, and those were at most 0.5 eV lower.", "As a test of the program alone, VASP made r²SCAN+rVV10 single points on the same structures for 1099 steps of smaller fragments without spin. Its barriers differed from our DFT code's by a mean 0.004 eV (0.6% of their mean size), and by at most 0.03."], "outcome": "On the lowest proposed path DFT couldn't converge this step's saddle, so the barrier is only an estimate, which may be too high or too low. The top is no stationary point: DFT relaxed it with its reacting coordinates held where PET-MAD's path was highest, and with springs on any other bond within the adsorbate that was about to part. Its distances from the slab were held too, as a first relaxation slid away from that point or was otherwise unsound. ", "reaction_energy_eV": {"rev-vdW-DF2": -0.27, "r²SCAN+rVV10": -0.32, "optB88-vdW": -0.18, "RPBE": 0.17, "range": "0.49 eV, 209% of their mean size (0.14 eV without RPBE)", "signs": "differ, but only by RPBE's"}, "in_rev-vdW-DF2": {"apart": {"Ti(CH3)2Cp2*": "no bond to the slab", "H*": "H to 2 Al and 1 Ti", "Ti(CH3)2(Cp)*": "Ti to 4 Al and 1 Ti; C to 1 Al (×2)", "CpH*": "C to 1 Al (×2)"}, "at_the_top": {"bonds_to_the_slab_Å": {"C2–Al(s)": [2.02], "C6–Al(s)": [2.07], "H30–Al(s)": [1.8], "H30–Ti(s)": [1.97]}, "own_bonds_Å": {"Ti1–C2": 2.44, "Ti1–H3": 2.1, "Ti1–C6": 2.31, "Ti1–C10": 2.3, "Ti1–C12": 2.39, "C10–C12": 1.41, "Ti1–C14": 2.41, "C12–C14": 1.42, "Ti1–C16": 2.35, "C14–C16": 1.42, "Ti1–C18": 2.25, "C10–C18": 1.43, "C16–C18": 1.42, "C20–C22": 1.42, "C22–C24": 1.4, "C24–C26": 1.42, "Ti1–C28": 2.57, "C20–C28": 1.43, "C26–C28": 1.42}, "bader_charge_e": -1.8, "bader_charges_e": {"Ti1": 1.53, "C2": -0.77, "C6": -0.75, "C10": -0.15, "C12": -0.13, "C14": -0.15, "C16": -0.13, "C18": -0.17, "C20": -0.14, "C22": -0.06, "C24": -0.12, "C26": -0.13, "C28": -0.22}, "work_function_eV": {"clean": 4.31, "with_it": 3.74}, "d_band_centre_of_the_bonded_atoms_when_clean_eV": 1.23, "moment_of_the_cell_μB": 1.19, "largest_move_of_a_slab_atom_Å": 0.23, "wavenumbers_cm-1": "58i 44i 20 36 52 62 71 86 96 101 140 168 171 188 202 228 282 291 302 318 388 433 445 487 519 564 588 597 601 632 697 703 720 738 764 776 788 796 803 820 826 827 837 849 882 891 897 962 997 998 1010 1013 1050 1054 1056 1060 1070 1108 1121 1124 1248 1252 1317 1329 1346 1353 1355 1364 1405 1412 1415 1422 1429 1432 2767 2797 2858 2958 2969 3063 3081 3084 3111 3119 3122 3130 3138 3140 3146 3169"}}, "notes": ["Ti(CH3)2Cp2* is taken as it lands from the gas, with no full bond from its Ti to the slab. A form with one may be much lower, and may be the one in which it lands on another face.", "Whatever has over nine atoms other than H is in a wider cell than the rest. Each energy is taken against its own cell's clean slab."], "doubts": ["Some of these results are doubtful; see the notes after them."], "notes_on_the_results": {"doubts": ["Ti(CH3)2(Cp)* has a moment in r²SCAN+rVV10 that differs from rev-vdW-DF2's by over 2 μB, so that energy may include the slab's own magnetism.", "The top has a moment in r²SCAN+rVV10 that differs from rev-vdW-DF2's by over 2 μB, so that energy may include the slab's own magnetism."]}, "run_times": ["a search for a fragment's poses with the learned potential PET-MAD (141 atoms): 1,487 s on 16 vCPUs (AMD EPYC).", "a search for a step's saddles with the learned potential PET-MAD (142 atoms): 5,543 s on 16 vCPUs (AMD EPYC).", "rev-vdW-DF2 search for a saddle and its ends in our DFT code, with the learned potential PET-MAD choosing the steps (142 atoms): 4,854 s on 16 vCPUs (AMD EPYC).", "rev-vdW-DF2 relaxation of a slab in our DFT code (112 atoms): 39 s on 16 vCPUs (AMD EPYC).", "rev-vdW-DF2 single point on a slab in our DFT code, with a search for lower electronic states, 3 runs (112 to 142 atoms): 21 to 200 s each on 16 vCPUs (AMD EPYC).", "r²SCAN+rVV10 single point on a slab in our DFT code, with a search for lower electronic states, 2 runs (112 to 142 atoms): 121 to 666 s each on 16 vCPUs (AMD EPYC).", "optB88-vdW single point on a slab in our DFT code, with a search for lower electronic states, 2 runs (112 to 142 atoms): 41 to 292 s each on 16 vCPUs (AMD EPYC, Intel Xeon).", "RPBE single point on a slab in our DFT code, with a search for lower electronic states, 2 runs (112 to 142 atoms): 27 to 190 s each on 16 vCPUs (AMD EPYC).", "searches for saddles and their ends with a learned potential, and not DFT (142 atoms): 47 s on one shared H100.", "rev-vdW-DF2 relaxation of a held top in our DFT code, with the learned potential PET-MAD choosing the steps (142 atoms): 188 s on 16 vCPUs (AMD EPYC).", "rev-vdW-DF2 force constants of an adsorbate by finite differences in our DFT code, 5 runs (142 atoms): 1,136 to 5,407 s each on 16 vCPUs (AMD EPYC, Intel Xeon)."]}